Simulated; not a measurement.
{"formula": "MgIn2", "space_group": "P2/m", "property": "plasma frequency and Fermi velocity", "method": {"name": "r²SCAN", "program": "The DFT code and BoltzTraP2 26.3.1", "known_error": "In our tests on 28 metals, its plasma frequencies missed the measured ones by 13% in the median and were mostly too high, most of all in the magnets Fe and FeSn, at 1.7 and 2.6 times the measured."}, "notes": ["BoltzTraP2 interpolated the bands from 2896 irreducible k-points. The sums over the Fermi surface are at 300 K, without spin–orbit coupling. The plasma frequency is Drude's, unscreened. All electrons are taken to have one mean free path λ, which isn't calculated. Correlations that make electrons heavier are left out."], "structure": {"cell": {"a": 4.604, "b": 4.445, "c": 7.332, "beta": 108.02}, "sites": [["Mg", "2m", 0.3346, 0, 0.6709], ["In", "1a", 0, 0, 0], ["In", "1e", 0.5, 0.5, 0], ["In", "2n", 0.1741, 0.5, 0.3449]], "relaxed_in": "r²SCAN", "starting_structure": "a calculated one from the Alexandria database"}, "values": {"plasma_frequency_eV": 8.37, "rms_fermi_velocity_1e5_m_per_s": 12.9, "resistivity_times_mean_free_path_1e-16_ohm_m2": 9.55, "lowest_plasma_frequency_eV": 8.17, "highest_plasma_frequency_eV": 8.48, "resistivity_times_mean_free_path_along_best_axis_1e-16_ohm_m2": 9.31, "resistivity_times_mean_free_path_along_worst_axis_1e-16_ohm_m2": 9.95}, "ground_state": {"method": "r²SCAN", "program": "dft", "energy_above_hull_meV_per_atom": 17, "magnetic_order": "none"}, "notes_on_the_results": {"notes": ["The plasma frequency is 8.48 eV at 3° from [101], 8.45 at 22° from a and 8.17 along b, with a root mean square of 8.37. On their own k-mesh, these sums have 0.38 states per eV and atom at the Fermi level.", "The resistivity times λ is 9.31 × 10⁻¹⁶ Ω m² at 5° from the normal to the bc plane, 9.41 at 5° from c and 9.95 along b, with a harmonic mean of 9.55.", "The remaining notes are on the crystal's structure and ground state.", "The crystal's structure is within 0.1 Å of space group Cmmm."]}, "run_times": {"this_property": ["r²SCAN single point with band energies (6 atoms, 288 k-points, bands at 158 k-points): 14 s on 4 vCPUs (AMD EPYC).", "r²SCAN single point with band energies, 6 runs (6 atoms, 288 k-points): from 7 s (bands at 396 k-points) to 32 s (bands at 2,896 k-points) on 16 vCPUs (AMD EPYC), summing to 76 s.", "BoltzTraP2, band interpolation and Boltzmann transport, 4 runs (6 atoms, 6 bands): from 14 s (396 irreducible k-points) to 58 s (2,896 irreducible k-points) on 4 vCPUs (AMD EPYC), summing to 1.9 min.", "Together these used 29 vCPU-minutes."]}}